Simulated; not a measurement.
{"formula": "Ca2[B3O3(OH)6](OH)·3H2O", "space_group": "P-1", "property": "refractive index and optical absorption", "method": {"name": "r²SCAN by independent particles, moved to HSE06's gap, without excitons, local fields, phonons or spin–orbit coupling", "program": "dft", "known_error": "In our tests on 54 crystals with direct gaps over 1.2 eV, it missed the refractive index measured below the gap by 3% on average, while Abbe numbers were about a quarter too high, and absorption near the edge was often only half the measured."}, "notes": ["The onsets share the error of HSE06's gap. In our tests on 19 crystals other than halides to which it gave over 6 eV, HSE06 missed the measured gap, mostly an edge of absorption, by 0.65 eV on average, and was usually too narrow.", "The remaining notes are on the crystal's structure and ground state.", "The gap in r²SCAN is typically 20 to 30% too narrow, by our tests."], "values": {"refractive_index_at_long_wavelengths": 1.56, "electronic_permittivity": 2.44, "refractive_index_at_589_nm": 1.57, "refractive_index_at_589_nm_by_polarisation": {"nearly perpendicular to the ac plane": 1.56, "at 35° from a": 1.57, "at 13° from c": 1.58}, "birefringence_at_long_wavelengths": 0.017, "birefringence_at_589_nm": 0.018, "abbe_number": 85, "onset_of_direct_absorption_at_1_per_μm_eV": 7.38, "onset_above_band_gap_eV": 0.3, "onset_of_direct_absorption_at_10_per_μm_eV": 8.56, "direct_absorption_at_589_nm_per_μm": 0, "efficiency_of_an_ideal_solar_cell_0.5_μm_thick_by_direct_absorption_percent": 0.0}, "structure": {"cell": {"a": 7.268, "b": 7.929, "c": 9.824, "alpha": 107.53, "beta": 110.82, "gamma": 94.74}, "sites": [["Ca", "2i", 0.0819, 0.3852, 0.328], ["Ca", "2i", 0.2418, 0.4187, 0.9652], ["H", "2i", 0.0055, 0.2464, 0.5981], ["H", "2i", 0.0764, 0.0432, 0.3771], ["H", "2i", 0.1277, 0.1302, 0.0834], ["H", "2i", 0.1504, 0.9344, 0.6488], ["H", "2i", 0.3072, 0.4933, 0.6897], ["H", "2i", 0.3379, 0.6475, 0.6272], ["H", "2i", 0.3588, 0.75, 0.9431], ["H", "2i", 0.3344, 0.0621, 0.9993], ["H", "2i", 0.3735, 0.9946, 0.572], ["H", "2i", 0.3946, 0.0705, 0.8586], ["H", "2i", 0.4134, 0.5945, 0.2983], ["H", "2i", 0.4366, 0.2966, 0.7764], ["H", "2i", 0.4679, 0.2724, 0.4607], ["B", "2i", 0.135, 0.7835, 0.0281], ["B", "2i", 0.1903, 0.7369, 0.2876], ["B", "2i", 0.3561, 0.029, 0.2876], ["O", "2i", 0.0017, 0.68, 0.3056], ["O", "2i", 0.0117, 0.869, 0.6059], ["O", "2i", 0.0812, 0.2405, 0.0706], ["O", "2i", 0.1427, 0.6694, 0.1214], ["O", "2i", 0.2168, 0.6988, 0.9102], ["O", "2i", 0.2342, 0.548, 0.609], ["O", "2i", 0.2408, 0.9692, 0.1186], ["O", "2i", 0.2581, 0.932, 0.3593], ["O", "2i", 0.3325, 0.6317, 0.3595], ["O", "2i", 0.3646, 0.2239, 0.3536], ["O", "2i", 0.3778, 0.1422, 0.9522], ["O", "2i", 0.4361, 0.0077, 0.6821], ["O", "2i", 0.4476, 0.4259, 0.8205]], "relaxed_in": "r²SCAN", "starting_structure": "a measured one from the Crystallography Open Database"}, "ground_state": {"method": "r²SCAN", "program": "dft", "energy_above_hull_meV_per_atom": 2, "magnetic_order": "none"}, "notes_on_the_results": {"notes": ["Every transition is moved up by 1.24 eV, which makes the least direct gap 7.12 eV, as in HSE06. The band gap in HSE06 is 7.08 eV, and without phonons nothing is absorbed between the two.", "The transition across r²SCAN's least direct gap, at Γ, is weak: its Kane energy 2|p|²/m is 0.06 eV, as a mean over polarisations. That is summed over the 2 transitions within about 0.03 eV of the lowest. The first transition at that point whose mean Kane energy is 1 eV or more lies 0.61 eV higher.", "Some polarisation reaches 1 per μm at 7.22 eV, and at 7.72 eV all of them do, a spread of 0.51 eV. The first polarisation lies at 35° from a and the last at 34° from b, 80° apart.", "Up to 14 eV, the mean ε₂, smoothed, has a peak of 2.0 at 12.9 eV."]}, "run_times": {"this_property": ["HSE06 single point with band energies (62 atoms, 12 k-points, bands at 6 k-points): 34 s on 16 vCPUs (AMD EPYC).", "r²SCAN single point with independent-particle optics, 2 runs (62 atoms, 45 k-points): 26 s (1 k-point for the optics, 119 empty bands) and 18 min (160 empty bands) on 16 vCPUs (AMD EPYC).", "Together these used 5.1 vCPU-hours."]}}